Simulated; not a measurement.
{"formula": "Ca2CrNb2O8", "space_group": "P-1", "property": "effective masses", "method": {"name": "r²SCAN+U without spin–orbit coupling or phonons, as the bare bands' conductivity masses, averaged over each edge's carriers at 300 K", "program": "The DFT code and BoltzTraP2 26.3.1"}, "notes": ["A carrier's mass is the harmonic mean over directions.", "The distance to the next band is the least at one k-point, among the states within 0.1 eV of the edge.", "The moments are held in their order, which a real crystal may have lost at 300 K. Another order, even of nearly the same energy, can halve or double a heavy mass.", "Values are capped at 50 mₑ. A heavier mass is only rough, and the interpolation's noise can make it far too light.", "These masses can depend strongly on the U, and with the same U two codes differed by a quarter in one of our tests. Real carriers in such a crystal may hop as small polarons, which are left out.", "Coordinates of k are in the reciprocal axes of the conventional cell.", "The remaining notes are on the crystal's structure and ground state.", "In our tests on oxides, the gap in r²SCAN with a U missed measured ones by 0.5 eV on average, and was about as often too wide as too narrow.", "r²SCAN+U can choose the wrong magnetic order, or give one to a crystal that really has none."], "caution": "Some of these results are doubtful; see the notes after them.", "values": {"electron_mass_mₑ": 7.0, "electron_masses_by_direction_mₑ": {"at 5° from a": 3.2, "at 16° from [01−1]": 13, "at 9° from [011]": 26}, "electron_density_of_states_mass_mₑ": 8.0, "effective_density_of_conduction_states_at_300_K_per_cm3": 5.6e+20, "conduction_bottom_at": "near k = (0.43, 0.25, −0.21)", "distance_to_the_next_conduction_band_of_its_spin_eV": 0.09, "hole_mass_mₑ": "over 50", "hole_masses_by_direction_mₑ": {"at 16° from [1−10]": "over 50", "at 12° from [110]": "over 50", "at 4° from c": "over 50"}, "hole_density_of_states_mass_mₑ": 27, "effective_density_of_valence_states_at_300_K_per_cm3": 3.6e+21, "valence_top_at": "near k = (−0.25, 0.08, 0.38)", "distance_to_the_next_valence_band_of_its_spin_eV": 0.48}, "structure": {"cell": {"a": 5.374, "b": 6.507, "c": 9.759, "alpha": 105.47, "beta": 90.71, "gamma": 92.32}, "sites": [["Ca", "2i", 0.2471, 0.0404, 0.4158], ["Ca", "2i", 0.2539, 0.6166, 0.5833], ["Cr", "2i", 0.2623, 0.8464, 0.9928], ["Nb", "2i", 0.2428, 0.493, 0.2309], ["Nb", "2i", 0.2477, 0.2174, 0.7718], ["O", "2i", 0.0096, 0.3569, 0.6288], ["O", "2i", 0.0394, 0.2708, 0.1286], ["O", "2i", 0.0945, 0.735, 0.1479], ["O", "2i", 0.1605, 0.9583, 0.6317], ["O", "2i", 0.3336, 0.3553, 0.3721], ["O", "2i", 0.4088, 0.0708, 0.8898], ["O", "2i", 0.4286, 0.5086, 0.8564], ["O", "2i", 0.4938, 0.7606, 0.3717]], "relaxed_in": "r²SCAN+U (U = 1 eV on Cr)", "starting_structure": "a calculated one from the Materials Project"}, "ground_state": {"method": "r²SCAN+U", "program": "dft", "energy_above_hull_meV_per_atom": 122, "magnetic_order": "antiferromagnetic"}, "notes_on_the_results": {"notes": ["Holes, whose edge lies at a point near k = (−0.25, 0.08, 0.38): 83 mₑ at 16° from [1−10], 150 at 12° from [110] and 550 at 4° from c, with a harmonic mean of 150. Their density-of-states mass, with all bands and valleys, is 27.2 mₑ. At the edge's own wavevector, the next band of its spin lies 0.53 eV lower. Among the states within 0.1 eV of the edge, that vertical distance falls to about 0.48 eV.", "The gap of these bands, 1.68 eV, is well under HSE06's, 2.81, but HSE06 can overstate the gaps of such compounds, so either may be the nearer.", "The remaining notes are on the crystal's structure and ground state.", "The lowest calculated mixture of competing phases rests on the fitted energy of Cr, with which that metal's compounds are usually off by 0.1 eV for each of its atoms, and seldom by over 0.3. Alloys and other metal-rich compounds of Cr are left out in r²SCAN+U, and one of them might lower the mixture."], "on_the_method": {"known_error": "We have no test on magnets or on bands as narrow as its electrons' and holes', whose masses depend strongly on the functional and the U, and whose real carriers often hop as small polarons."}}, "run_times": {"this_property": ["r²SCAN+U single point with band energies, 5 runs (26 atoms, 120 k-points, spin-polarised): from 51 s (bands at 2 k-points) to 4.3 min (bands at 320 k-points) on 16 vCPUs (AMD EPYC), summing to 12 min.", "BoltzTraP2, band interpolation and Boltzmann transport (26 atoms, 8 bands, 350 irreducible k-points): 4 s on 4 vCPUs (AMD EPYC).", "Together these used 3.2 vCPU-hours."]}}